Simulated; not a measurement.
{"formula": "PbGa2Br2Cl2", "space_group": "C2/m", "property": "Bader charges", "method": {"name": "r²SCAN+rVV10, with Bader's analysis of the density", "program": "our DFT code", "known_error": "In our tests on over 100 crystals, our DFT code's and VASP's mean charges of an element differed by 0.01 e in the median, and by about 0.3 e at most, in perchlorates, where our DFT code's match a calculation with all the electrons."}, "notes": ["A Bader charge is not an oxidation state: in a salt it's usually smaller, and in an alloy it also counts how the atoms share the space.", "Our own script averages the atoms' charges, and gives any maximum of the density on a bond between two like atoms of a non-metal or metalloid to those atoms.", "The values leave out spin–orbit coupling.", "The remaining notes are on the crystal's structure and ground state.", "Without spin–orbit coupling, the gap in r²SCAN+rVV10 of a halide of Tl or Pb is typically about 10% too narrow.", "With spin–orbit coupling a gap in r²SCAN+rVV10 is usually too narrow, so it needn't be nearer the real one than the gap without."], "structure": {"cell": {"a": 14.47, "b": 4.152, "c": 7.695, "beta": 113.13}, "sites": [["Pb", "2a", 0, 0, 0], ["Ga", "4i", 0.1316, 0, 0.5626], ["Br", "4i", 0.2195, 0, 0.2622], ["Cl", "4i", 0.479, 0, 0.2412]], "relaxed_in": "r²SCAN+rVV10", "starting_structure": "a calculated one from the Alexandria database"}, "values": {"mean_charges_e": {"Pb": 1.27, "Ga": 0.69, "Br": -0.62, "Cl": -0.71}, "mean_basin_volumes_Å3": {"Pb": 24.2, "Ga": 23.5, "Br": 38.3, "Cl": 31.1}}, "ground_state": {"method": "r²SCAN+rVV10", "program": "our DFT code", "energy_above_hull_meV_per_atom": 149, "magnetic_order": "none"}, "run_times": {"this_property": ["Our DFT code, r²SCAN+rVV10 single point with Bader charges (7 atoms, 200 k-points): 14 s on 4 vCPUs (AMD EPYC)."]}}